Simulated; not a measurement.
{"formula": "MgMn2Te4", "space_group": "Fd-3m", "property": "orbital make-up of the electronic states", "method": {"name": "r²SCAN+rVV10, with Löwdin's projections of the states", "program": "our DFT code", "known_error": "In our tests on 61 crystals, our DFT code and VASP agreed within 0.05 eV on a centre and 1 point on a share nine times in ten, but another choice of orbitals often changes a share by 10 to 60% of itself, and typically moves a centre by 0.1 eV, or by 0.3 for an early metal's d and 0.7 for a metal's p."}, "notes": ["Our DFT code projects the states on free atoms' orbitals, made orthogonal by Löwdin's method, and our own script averages over energy, so counts and shares are approximate.", "A shell's centre is the mean energy of the middle 80% of its filled states, over all its element's atoms, and its marks are the means around their 10% and 90% points. Its count includes its share of the bonds, so a formally empty shell has one too.", "Energies are from the Fermi level, and states are counted down to −12 eV, or −17 for Te 5s and Te 5p. A shell may have gaps between its marks, so its centre is a mean and needn't be a level. Weight in a distant band can pull a mark far out, and the centre too.", "Densities of states are of both spins, and are converged to about 5%, except beside narrow peaks and in dips. Those at the Fermi level are averaged over about 0.1 eV, so beside a steep edge they take in its tail.", "The rest of the states lies in shells that aren't named, such as most elements' outer s, or in no orbital, as between the atoms. Most metals' empty p shells aren't projected on, so their neighbours' counts and shares take in part of that weight.", "These states are calculated without spin–orbit coupling, which would split Te 5p.", "The remaining notes are on the crystal's structure and ground state.", "r²SCAN+rVV10 can give a metal moments that are too large, or that the real one lacks, and can choose the wrong order."], "caution": "The crystal's structure or ground state is in some doubt; see the notes after the results.", "structure": {"origin_choice": 2, "cell": {"a": 11.702}, "sites": [["Mg", "8a", 0.125, 0.125, 0.125], ["Mn", "16d", 0.5, 0.5, 0.5], ["Te", "32e", 0.2607, 0.2607, 0.2607]], "relaxed_in": "r²SCAN+rVV10", "starting_structure": "a calculated one from the Open Quantum Materials Database"}, "values": {"filled_shells": {"Mn 3d": {"electrons_per_atom": 5.4, "centre_eV": -3.55, "lower_mark_eV": -4.5, "upper_mark_eV": -1.9}, "Te 5s": {"electrons_per_atom": 1.9, "centre_eV": -11.15, "lower_mark_eV": -11.9, "upper_mark_eV": -9.2}, "Te 5p": {"electrons_per_atom": 4.8, "centre_eV": -2.71, "lower_mark_eV": -4.7, "upper_mark_eV": -0.8}}, "states_at_the_fermi_level_per_eV_per_atom": 0.4, "mean_states_per_eV_per_atom_in_ranges_from_the_fermi_level": {"−1.5 to 0 eV": 0.45, "−0.3 to 0 eV": 0.33, "0 to 0.3 eV": 0.39, "0 to 1.5 eV": 0.3}, "shares_at_the_fermi_level_percent": {"Te 5p": 77, "Mn 3d": 17, "Te 5s": 2, "the rest": 4}, "states_at_the_fermi_level_per_eV_per_atom_of_its_element": {"Mn 3d": 0.24, "Te 5s": 0.014, "Te 5p": 0.54}}, "ground_state": {"method": "r²SCAN+rVV10", "program": "our DFT code", "energy_above_hull_meV_per_atom": 67, "magnetic_order": "ferromagnetic"}, "notes_on_the_results": {"notes": ["Within 1.5 eV of the Fermi level the density of states, per eV and atom and averaged over about 0.1 eV, is highest (0.93) at the lower end of that range. Within 1.5 eV of the Fermi level it is lowest (0.033) at +0.90 eV.", "The remaining notes are on the crystal's structure and ground state.", "The Mn ions lie on a symmetry axis and, by a rough count from the net moment, may have their d level partly filled, and no run started from a Jahn–Teller distortion that alternates from ion to ion. So r²SCAN+rVV10 could have missed a gap that needs such a distortion, or an order of the orbitals or charges."]}, "run_times": {"this_property": ["Our DFT code, r²SCAN+rVV10 single point with density of states (14 atoms, 6×6×6 k-mesh, 10×10×10 k-mesh for the density of states, spin-polarised): 49 s on 16 vCPUs (AMD EPYC)."]}}